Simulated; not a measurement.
{"material": "amorphous SiO₂/largely crystalline HfO₂ with an oxide layer of 75% Ho and 25% Nb", "family": "dipole layers between amorphous silica and largely crystalline hafnia", "design": {"dopant": "Nb", "codopant": "Ho", "share": 75}, "added_cations_1e14_per_cm2": {"Ho": 5.44, "Nb": 1.81}, "method": "Learned potentials made this structure. NEP89 quenched the two films, and PET-MAD relaxed them, and then, with every mass set to 25 u, melted the middle of the stack at 5000 K, held it at 3200 K for 4.5 ps, cooled it to 1400 K in 9 ps and then to 100 K, and relaxed it. r²SCAN in our DFT code at 500 eV (PAW, Γ point, dipole correction) then relaxed it for up to 12 steps, towards 0.12 eV/Å. Atoms tagged 0 stayed where the potentials put them, and those tagged 2 moved as one body. The undoped stacks' and crystalline oxides' values were calculated beforehand in our DFT code, with the same PAW files. A threshold shift is the vacuum step of a blank, which is the same stack with a layer of HfO₂, less this stack's. The learned potential is poor for open 4f shells, so it melted Y in place of Ho, and only the DFT relaxation tells the two apart. There Ho is trivalent, with its 4f electrons held in the core, so their levels are left out of the gap.", "check_against_measurements": "This method missed its check: for six elements, differences between mean shifts were 0.32 V off, where 0.25 was allowed and predicting no change gives 0.44. That supports a large change's direction, and not its size. The other quantities are unchecked. No measured shift was compared for Ho. No measured shift was compared for Nb.", "limits": "There is no silicon channel, gate metal or fixed charge, and the layer was put at the interface by hand. The potentials have no explicit long-range electrostatics. PET-MAD's energies favour large dipoles more than r²SCAN's do, so it probably exaggerates differences between layers. The slab's free faces can set its gap. The melt's height is fixed by an assumed volume for each oxide, which the added thickness mostly repeats.", "note": "This is one small glass. Its step scatters from glass to glass by 0.6 to 1.2 V, depending on the layer, so only the mean of many is a prediction. A state's shares are as our DFT code divides it among the atoms, and another division would give other shares.", "caution": "Some of these results are doubtful; see the notes after them.", "zero_of_the_shifts": "The blank only adds HfO₂ to HfO₂, which should shift nothing, yet its vacuum step lies 0.26 ± 0.05 V from that of the stack with no layer, for an unknown cause. So the zero of these shifts is unsure by about that much, and those from the blank were mostly more negative than the measured ones.", "threshold_shift_of_all_cells_V": {"mean": -0.393, "standard_error": 0.077, "cells": 127, "mean_from_the_stack_with_no_layer": -0.137}, "r2SCAN": {"vacuum_step_hafnia_less_silica_eV": -1.451, "slab_gap_eV": 2.941, "highest_filled_state_shares": {"Si": 0.04, "O": 0.95, "Hf": 0.0, "Ho": 0.02, "Nb": 0.0}, "lowest_empty_state_shares": {"Si": 0.0, "O": 0.31, "Hf": 0.08, "Ho": 0.0, "Nb": 0.61}, "threshold_shift_V": 0.185, "largest_force_left_eV_per_angstrom": 0.114, "dopants": {"Ho": {"effective_coordination_number": 4.91, "oxygen_bond_angstrom": 2.244, "share_of_its_oxygens_on_Si": 0.41, "share_of_its_oxygens_on_Hf": 0.56}, "Nb": {"effective_coordination_number": 5.09, "oxygen_bond_angstrom": 1.944, "share_of_its_oxygens_on_Si": 0.0, "share_of_its_oxygens_on_Hf": 0.82}}, "Si_O_Si_bridges": 43, "oxygens_on_one_Si": 10, "O_O_bonds": 0}, "structure_from_the_learned_potentials": {"cell_angstrom": [10.5, 10.5, 29.0], "elements": "Si O Si O O O O O O Si O O Si O O O Si O O O Si O O O Si O O O O O Si O Si Si Si Si Si Si O O O O O Si Si O O O Si O O Si O Si Si O O Si O Si O O O O Si O O O O O Si O O O O Hf O O O O Hf O O Hf O Hf Hf O O O O O Hf O Hf O Hf O Hf Hf Hf O Hf O Hf O Hf O Hf O O Hf O O Hf O Hf O O O O O O Hf Hf Hf Hf O O O O Hf O O O O O O O O O Hf O O O O O Ho Nb Ho O Nb O O O Ho Ho Ho O O O O O O Ho O", "tags": "1101011001111011100000001111101011110001110010010010100110011011100100011222211212221212111121121112121222112221121122111211122112222222111122121111111111111111111111", "positions_angstrom": [[0.043, 2.475, 10.63], [6.368, 0.262, 14.32], [9.562, 9.841, 6.292], [10.357, 7.115, 10.63], [8.583, 8.67, 5.684], [3.674, 4.464, 11.932], [4.56, 9.739, 11.784], [3.155, 3.699, 7.847], [9.185, 4.072, 5.587], [3.536, 5.956, 11.297], [3.476, 0.366, 9.66], [4.792, 1.971, 11.509], [7.624, 8.382, 9.475], [2.905, 9.26, 7.579], [3.732, 8.312, 9.768], [9.204, 5.045, 9.54], [2.775, 9.457, 9.155], [1.441, 1.63, 7.282], [7.373, 2.01, 5.766], [2.531, 6.176, 7.297], [7.741, 3.559, 6.218], [5.068, 5.57, 7.576], [2.299, 7.861, 5.356], [6.284, 1.317, 8.038], [3.869, 0.631, 11.217], [1.263, 2.733, 9.566], [0.198, 9.213, 12.165], [7.288, 8.375, 13.318], [0.813, 1.161, 16.615], [8.574, 0.166, 7.309], [7.379, 10.007, 13.261], [7.752, 3.458, 7.874], [4.943, 8.462, 10.827], [8.216, 3.773, 9.364], [8.989, 6.204, 10.629], [10.316, 0.24, 12.746], [7.122, 0.737, 6.782], [2.515, 6.272, 5.679], [0.587, 4.054, 7.302], [9.027, 10.468, 13.758], [10.299, 1.014, 11.335], [3.42, 5.63, 9.7], [2.121, 0.061, 5.378], [1.067, 1.28, 5.714], [2.482, 1.126, 13.567], [4.037, 5.784, 5.202], [10.129, 0.573, 5.379], [1.254, 9.262, 9.719], [3.575, 5.255, 8.131], [0.416, 9.106, 6.803], [9.145, 2.462, 9.757], [7.108, 8.424, 6.383], [1.038, 9.137, 15.487], [5.492, 5.781, 6.016], [1.964, 9.177, 6.253], [7.347, 0.254, 11.847], [9.114, 1.312, 17.927], [1.657, 3.068, 8.019], [7.347, 8.009, 7.942], [4.522, 3.313, 12.718], [9.033, 9.162, 9.851], [6.373, 9.893, 6.223], [4.894, 6.986, 11.554], [3.376, 2.492, 13.658], [10.477, 8.75, 10.57], [0.985, 2.749, 5.004], [1.237, 5.369, 5.131], [6.969, 3.613, 10.331], [6.233, 7.219, 5.75], [6.572, 4.59, 5.69], [0.334, 4.105, 5.702], [8.8, 5.764, 12.15], [0.832, 1.046, 13.764], [2.361, 8.105, 22.175], [0.598, 3.172, 23.99], [4.11, 6.991, 22.462], [5.855, 5.585, 21.976], [6.139, 1.506, 17.972], [4.244, 1.58, 20.284], [7.614, 0.365, 23.927], [5.809, 0.327, 19.901], [4.106, 3.176, 23.988], [0.604, 0.362, 23.933], [4.103, 1.74, 22.464], [4.36, 4.37, 19.462], [0.61, 6.988, 22.468], [7.596, 8.106, 17.711], [7.601, 3.174, 23.986], [7.639, 6.716, 15.987], [0.467, 5.886, 16.94], [0.544, 6.092, 20.035], [0.712, 1.272, 20.285], [9.352, 4.324, 23.563], [2.414, 0.959, 18.414], [4.081, 8.047, 18.357], [2.348, 0.328, 21.978], [0.556, 2.089, 18.519], [1.613, 5.951, 14.531], [5.847, 5.693, 19.847], [2.352, 4.323, 23.564], [2.12, 10.197, 20.0], [5.853, 2.856, 22.168], [0.531, 7.61, 18.5], [4.102, 5.615, 23.93], [0.6, 1.738, 22.461], [4.116, 8.423, 23.99], [5.738, 0.3, 16.192], [7.471, 9.666, 16.456], [5.855, 4.325, 23.558], [7.609, 8.424, 23.988], [5.86, 8.108, 22.167], [2.451, 10.429, 16.522], [1.874, 3.61, 18.896], [9.353, 5.584, 21.983], [2.544, 5.228, 19.878], [9.592, 8.758, 17.68], [9.363, 9.576, 23.559], [9.363, 8.106, 22.175], [5.775, 4.027, 13.379], [4.0, 1.355, 16.344], [2.127, 8.961, 17.986], [0.614, 8.421, 23.996], [7.592, 6.68, 20.418], [8.979, 5.331, 16.454], [9.072, 5.289, 19.949], [7.605, 1.74, 22.457], [5.862, 9.573, 23.558], [8.957, 6.444, 18.311], [0.778, 8.747, 20.109], [5.857, 0.331, 21.976], [7.601, 5.617, 23.935], [7.609, 6.991, 22.463], [4.106, 0.365, 23.932], [2.351, 2.852, 22.178], [9.358, 0.331, 21.972], [2.346, 5.58, 21.98], [9.236, 5.134, 14.528], [3.398, 7.256, 15.864], [4.072, 6.781, 20.322], [7.274, 4.239, 19.557], [0.604, 5.613, 23.94], [2.361, 9.574, 23.564], [7.409, 1.618, 20.245], [9.352, 2.858, 22.17], [7.907, 3.705, 16.972], [2.552, 6.513, 18.287], [9.637, 3.526, 19.065], [7.291, 6.156, 13.712], [7.839, 2.545, 18.513], [9.671, 10.276, 16.084], [3.049, 10.359, 14.412], [2.326, 5.756, 16.276], [2.483, 0.754, 11.985], [6.643, 9.258, 19.021], [5.781, 6.879, 18.197], [3.873, 2.636, 18.168], [2.331, 8.092, 14.082], [0.337, 5.264, 12.91], [2.32, 6.693, 12.086], [7.651, 6.982, 10.249], [0.245, 3.528, 11.802], [4.542, 9.388, 16.892], [6.259, 9.049, 10.05], [4.057, 9.464, 19.793], [6.786, 1.467, 10.169], [3.241, 4.239, 16.544]]}, "structure_after_r2SCAN": {"cell_angstrom": [10.5, 10.5, 29.0], "elements": "Si O Si O O O O O O Si O O Si O O O Si O O O Si O O O Si O O O O O Si O Si Si Si Si Si Si O O O O O Si Si O O O Si O O Si O Si Si O O Si O Si O O O O Si O O O O O Si O O O O Hf O O O O Hf O O Hf O Hf Hf O O O O O Hf O Hf O Hf O Hf Hf Hf O Hf O Hf O Hf O Hf O O Hf O O Hf O Hf O O O O O O Hf Hf Hf Hf O O O O Hf O O O O O O O O O Hf O O O O O Ho Nb Ho O Nb O O O Ho Ho Ho O O O O O O Ho O", "tags": "1101011001111011100000001111101011110001110010010010100110011011100100011222211212221212111121121112121222112221121122111211122112222222111122121111111111111111111111", "positions_angstrom": [[0.054, 2.415, 10.599], [6.464, 0.06, 14.244], [9.562, 9.841, 6.292], [10.443, 7.207, 10.228], [8.583, 8.67, 5.684], [3.675, 4.367, 11.942], [4.561, 9.677, 11.79], [3.155, 3.699, 7.847], [9.185, 4.072, 5.587], [3.523, 5.854, 11.301], [3.559, 0.349, 9.627], [4.835, 1.895, 11.504], [7.591, 8.337, 9.485], [2.905, 9.26, 7.579], [3.565, 8.29, 9.84], [9.272, 4.989, 9.536], [2.744, 9.498, 9.14], [1.441, 1.63, 7.282], [7.373, 2.01, 5.766], [2.531, 6.176, 7.297], [7.741, 3.559, 6.218], [5.068, 5.57, 7.576], [2.299, 7.861, 5.356], [6.284, 1.317, 8.038], [3.902, 0.569, 11.197], [1.281, 2.71, 9.559], [0.155, 9.132, 12.007], [7.408, 8.224, 13.254], [1.069, 0.86, 16.518], [8.574, 0.166, 7.309], [7.48, 9.856, 13.173], [7.752, 3.458, 7.874], [4.85, 8.39, 10.819], [8.249, 3.748, 9.362], [9.172, 6.242, 10.529], [10.348, 0.116, 12.667], [7.122, 0.737, 6.782], [2.515, 6.272, 5.679], [0.587, 4.054, 7.302], [9.087, 10.322, 13.703], [10.308, 0.967, 11.31], [3.425, 5.581, 9.705], [2.121, 0.061, 5.378], [1.067, 1.28, 5.714], [2.518, 0.965, 13.522], [4.037, 5.784, 5.202], [10.129, 0.573, 5.379], [1.189, 9.484, 9.6], [3.575, 5.255, 8.131], [0.416, 9.106, 6.803], [9.161, 2.413, 9.721], [7.108, 8.424, 6.383], [1.275, 8.796, 15.366], [5.492, 5.781, 6.016], [1.964, 9.177, 6.253], [7.393, 0.109, 11.765], [9.379, 0.965, 17.832], [1.657, 3.068, 8.019], [7.347, 8.009, 7.942], [4.539, 3.198, 12.718], [8.947, 9.225, 9.793], [6.373, 9.893, 6.223], [4.816, 6.93, 11.573], [3.37, 2.365, 13.632], [10.444, 8.824, 10.391], [0.985, 2.749, 5.004], [1.237, 5.369, 5.131], [7.016, 3.572, 10.347], [6.233, 7.219, 5.75], [6.572, 4.59, 5.69], [0.334, 4.105, 5.702], [9.166, 5.923, 12.101], [0.873, 0.836, 13.743], [2.624, 7.63, 22.086], [0.861, 2.696, 23.901], [4.373, 6.516, 22.373], [6.118, 5.109, 21.887], [6.391, 1.212, 17.91], [4.456, 1.123, 20.194], [7.877, -0.111, 23.838], [6.082, -0.063, 19.812], [4.369, 2.7, 23.9], [0.867, -0.113, 23.844], [4.366, 1.265, 22.375], [4.623, 4.003, 19.374], [0.873, 6.513, 22.38], [7.903, 7.818, 17.568], [7.865, 2.699, 23.897], [7.887, 6.462, 15.878], [0.712, 5.424, 16.846], [0.805, 5.767, 19.977], [1.003, 0.878, 20.199], [9.615, 3.849, 23.474], [2.674, 0.634, 18.309], [4.322, 7.66, 18.093], [2.611, -0.147, 21.889], [0.808, 1.732, 18.461], [1.952, 5.66, 14.49], [6.1, 5.35, 19.742], [2.615, 3.848, 23.474], [2.464, 9.843, 19.874], [6.117, 2.38, 22.079], [0.798, 7.312, 18.422], [4.365, 5.14, 23.841], [0.863, 1.262, 22.372], [4.379, 7.948, 23.901], [6.005, 0.018, 16.135], [7.753, 9.394, 16.328], [6.118, 3.85, 23.468], [7.872, 7.949, 23.899], [6.123, 7.633, 22.078], [2.708, 10.161, 16.426], [2.13, 3.254, 18.817], [9.616, 5.109, 21.894], [2.81, 4.868, 19.797], [9.89, 8.448, 17.524], [9.626, 9.101, 23.47], [9.626, 7.63, 22.086], [5.802, 3.877, 13.37], [4.261, 1.052, 16.282], [2.372, 8.64, 17.851], [0.878, 7.946, 23.907], [7.855, 6.285, 20.331], [9.217, 5.021, 16.355], [9.349, 4.942, 19.844], [7.868, 1.265, 22.368], [6.126, 9.098, 23.47], [9.229, 6.131, 18.204], [1.073, 8.427, 19.995], [6.12, -0.144, 21.887], [7.864, 5.141, 23.846], [7.873, 6.516, 22.374], [4.369, -0.111, 23.843], [2.614, 2.377, 22.089], [9.621, -0.144, 21.883], [2.609, 5.104, 21.891], [9.458, 4.95, 14.426], [3.66, 6.931, 15.924], [4.323, 6.373, 20.237], [7.528, 3.893, 19.42], [0.867, 5.138, 23.851], [2.624, 9.098, 23.475], [7.684, 1.229, 20.158], [9.615, 2.383, 22.081], [8.242, 3.354, 16.878], [2.766, 6.163, 18.205], [9.897, 3.137, 19.073], [7.589, 6.087, 13.655], [8.105, 2.197, 18.445], [9.941, 9.99, 15.949], [3.144, 10.194, 14.309], [2.583, 5.37, 16.243], [2.493, 0.691, 11.922], [6.988, 8.958, 18.894], [6.053, 6.559, 18.093], [4.127, 2.289, 18.11], [2.639, 7.791, 14.104], [0.548, 5.121, 12.9], [2.28, 6.565, 12.079], [7.75, 6.94, 10.254], [0.254, 3.443, 11.785], [4.791, 9.073, 16.712], [6.167, 8.894, 10.019], [4.365, 9.056, 19.573], [6.813, 1.446, 10.156], [3.539, 3.883, 16.504]]}, "notes_on_the_results": {"known_limit": "Where our DFT code holds a lanthanide's 4f shell in the core, it uses pslibrary's PAW files with an added f projector. That projector was set by agreement with VASP, so a repeat in VASP isn't wholly independent. "}, "run_times": ["melt and quench of 2 cells with the learned potential PET-MAD, 64 runs (166 atoms): 2,017 to 4,886 s each on 4 vCPUs (AMD EPYC, Intel Xeon).", "r²SCAN relaxation in our DFT code, 128 runs (166 atoms): 128 to 1,450 s each on 16 vCPUs (AMD EPYC, Intel Xeon).", "HSE06 single point in our DFT code, 4 runs (166 atoms): 413 to 630 s each on 16 vCPUs (AMD EPYC)."]}